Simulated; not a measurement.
{"formula": "InP", "space_group": "F-43m", "property": "the elastic constants, and the bulk, shear and Young's moduli", "method": {"name": "small strains, starting from the crystal as relaxed in PBEsol", "program": "our DFT code", "run_in": "PBEsol", "as_run": ["Our DFT code strained the relaxed crystal, in PBEsol."], "in_general": "The cell is strained slightly along each independent direction, its atoms are relaxed, and the elastic constants are read from the stresses, in the ground state's own method and magnetic order. The moduli are Hill's means for a dense polycrystal at 0 K. They say how a perfect crystal gives at first, and nothing of when it yields or breaks. Our DFT code, VASP or ABINIT gives the forces and stresses, and our own scripts fit the constants to them. Outside our DFT code they also relax the atoms, and they correct VASP's stress for its cutoff."}, "notes": ["Our DFT code strained the relaxed crystal, in PBEsol."], "structure": {"cell": {"a": 5.878}, "sites": [["In", "4a", 0, 0, 0], ["P", "4c", 0.25, 0.25, 0.25]], "relaxed_in": "PBEsol", "starting_structure": "a measured one from the Crystallography Open Database"}, "values": {"bulk_modulus_in_GPa": 67, "shear_modulus_in_GPa": 32, "Young's_modulus_in_GPa": 83}, "notes_on_the_results": {"notes": ["Elastic constants in GPa (atoms relaxed under strains of about 1%): C₁₁ = 94.6, C₁₂ = 52.9, C₄₄ = 43.1.", "A polycrystal, by Hill's mean: bulk modulus 66.8 GPa, shear modulus 32.2 GPa, Young's modulus 83.3 GPa, Poisson's ratio 0.29."]}, "run_times": {"this_calculation": ["Our DFT code, PBEsol relaxation in a fixed cell for the elastic constants, 2 runs (2 atoms, 1,024 k-points, 3 steps): 8 to 13 s each on 4 vCPUs (Intel Xeon)."]}}